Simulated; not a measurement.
{"formula": "Ba2Sr3Al5Sn", "space_group": "P-6m2", "property": "Bader charges", "method": {"name": "r²SCAN, with Bader's analysis of the density", "program": "our DFT code", "known_error": "In our tests on over 100 crystals, our DFT code's and VASP's mean charges of an element differed by 0.01 e in the median, and by about 0.3 e at most, in perchlorates, where our DFT code's match a calculation with all the electrons."}, "notes": ["Sites are numbered by element in the order of the structure's list, and are given only where an element's atoms differ by 0.05 e or more.", "A Bader charge is not an oxidation state: in a salt it's usually smaller, and in an alloy it also counts how the atoms share the space.", "Our own script averages the atoms' charges, and gives any maximum of the density on a bond between two like atoms of a non-metal or metalloid to those atoms.", "Electrons between the atoms, as in an electride, count as an atom's unless the density has a maximum there.", "The values leave out spin–orbit coupling."], "structure": {"cell": {"a": 5.918, "c": 10.968}, "sites": [["Ba", "2g", 0, 0, 0.1972], ["Sr", "1c", "1/3", "2/3", 0], ["Sr", "2i", "2/3", "1/3", 0.3291], ["Al", "2h", "1/3", "2/3", 0.3163], ["Al", "3k", 0.1583, 0.8417, 0.5], ["Sn", "1e", "2/3", "1/3", 0]], "relaxed_in": "r²SCAN", "starting_structure": "a calculated one from the Open Quantum Materials Database"}, "values": {"mean_charges_e": {"Ba": 1.09, "Sr": 1.26, "Al": -0.74, "Sn": -2.27}, "charges_of_unlike_sites_e": {"Al1": -0.98, "Al2": -0.58}, "mean_basin_volumes_Å3": {"Ba": 31.6, "Sr": 21.8, "Al": 28.7, "Sn": 60.9}}, "ground_state": {"method": "r²SCAN", "program": "our DFT code", "energy_above_hull_meV_per_atom": 0, "magnetic_order": "none"}, "run_times": {"this_property": ["Our DFT code, r²SCAN single point with Bader charges (11 atoms, 405 k-points): 30 s on 4 vCPUs (AMD EPYC)."]}}